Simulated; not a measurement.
{"material": "monolayer WS₂ on Pt(110)", "family": "contacts to monolayer semiconductors", "design": {"channel": "WS2", "contact": "Pt", "face": "(110)"}, "system": "monolayer WS₂ on Pt(110)", "channel": "WS₂", "contact": "Pt", "contact_structure": "fcc", "contact_face": "(110)", "method": "One unstrained sheet on a slab of the contact, relaxed in r²SCAN+rVV10 by our DFT code, with 0.1 eV of Gaussian smearing, from a structure that the learned potential PET-MAD had chosen and relaxed. The Fermi level and the electrostatic potential are from r²SCAN+rVV10 single points in our DFT code. The work of separation is from r²SCAN+rVV10 single points on the whole and its two parts, in our DFT code. The free sheet's HSE06 band edges, from our DFT code, with corrections for spin–orbit coupling and the k-mesh from r²SCAN+rVV10 in VASP 6.6.1 (our patched build), are placed by the electrostatic potential at the sheet's innermost atoms. The values are the cells' weighted mean. The sheet can shift the work function even of this contact's underside, so that is taken from a single point on each bare slab, with the contact's atoms left in place, in r²SCAN+rVV10 in our DFT code. The change in the vacuum level is counted from that bare underside too, so it includes any change that the sheet makes by moving the contact's top atoms.", "check_against_measurements": {"summary": "Against published spectra of 18 monolayers on clean conductors (such as those of Bruix et al.), hole barriers were 0.20 eV off (root mean square, and 0.64 at worst), and the change from one channel to another 0.13 eV off, while three monolayer transistors' electron barriers (Xing et al. and Liu et al.) were 0.16 to 0.63 eV under the calculated ones. The change from one contact to another is much less sure: in those spectra it was 0.23 eV off, no better than predicting no change (0.20), and in devices, mostly of thicker flakes that were calculated as one sheet, it was 0.34 eV off against 0.42, a gain that rests on one laboratory's series, with only 5 of 14 large calculated changes measured at half their size or more. One more measured contact gave no result, as its relaxation didn't settle. A later comparison, with one spectrum each of MoSSe, WSSe, PtTe₂, phosphorene, arsenene and PbI₂ (such as that of Sakano et al.), was worse: their hole barriers were 0.38 eV off (0.73 for phosphorene), and a change of channel 0.41 eV, against 0.73 for predicting none. Beyond those, only the dichalcogenides of Mo and W, PtSe₂, InSe and GaSe were compared. The other properties, the metallic compounds and most of the other contacts weren't.", "properties": {"electron barrier": {"bar": "missed, with an error of 0.23 eV in a change of contact in spectra, against 0.20 for predicting no change, though it met the bar in devices and, over all the spectra, for a change of channel", "least_change_taken_as_resolved": "0.45 eV"}, "hole barrier": {"bar": "missed, with an error of 0.23 eV in a change of contact in spectra, against 0.20 for predicting no change, though it met the bar in devices and, over all the spectra, for a change of channel", "least_change_taken_as_resolved": "0.45 eV"}}, "failed": {"a barrier's change between two contacts, against spectra": "an error in a change of 0.23 eV, against a bar of 0.40 and 0.20 for predicting no change, though it beat that against devices"}}, "limits": "This is an ideal, clean and static contact to an undoped sheet, unlike a metal that is evaporated straight onto one. The free sheet's edges are moved rigidly, which leaves out the contact's screening of the gap and the mixing of their states. Barriers read from transistors can be far lower. Only pure Fe, Co and Ni have spin, and no charge density wave is looked for, though a contact's free top layer can relax into one. A thin slab's work function and the change in its vacuum level swing with its thickness, and the sheet can settle differently on each slab. Here the two slabs' changes are 0.17 eV apart (3.2% of the work function).", "caution": "Some of these results are doubtful; see the notes after them.", "definitions": "The electron barrier is the sheet's conduction edge less the Fermi level, and the hole barrier the Fermi level less its valence edge. The spacing is between the two facing planes of atoms. The work of separation parts the two without letting either relax.", "free_sheet": {"structure": "2H", "lattice_A": [3.17, 3.17], "ionisation_energy_eV": 5.89, "electron_affinity_eV": 3.823}, "values": {"electron_barrier_eV": 0.994, "hole_barrier_eV": 1.072, "work_function_of_slab_underside_eV": 5.398, "vacuum_level_change_on_adding_sheet_eV": -0.614, "rigid_work_of_separation_J_per_m2": 1.65, "spacing_between_outer_planes_A": 2.192}, "cells": [{"contact_thickness": "6 planes", "contact_strains": [0.0094, -0.011], "area_A2": 43.5, "weight": 0.5, "values": {"electron_barrier_eV": 0.98, "hole_barrier_eV": 1.087, "work_function_of_slab_underside_eV": 5.465, "vacuum_level_change_on_adding_sheet_eV": -0.7, "rigid_work_of_separation_J_per_m2": 1.732, "spacing_between_outer_planes_A": 2.173}, "largest_force_eV_per_A": 0.036, "structure_from_learned_potential": {"cell_A": [[0.0, 5.49, 0.0], [-7.924, -2.745, 0.0], [0.0, 0.0, 26.237]], "symbols": ["W", "S", "S", "W", "S", "S", "W", "S", "S", "W", "S", "S", "W", "S", "S", "Pt", "Pt", "Pt", "Pt", "Pt", "Pt", "Pt", "Pt", "Pt", "Pt", "Pt", "Pt", "Pt", "Pt", "Pt", "Pt", "Pt", "Pt", "Pt", "Pt", "Pt", "Pt", "Pt", "Pt"], "positions_A": [[-13.872, 0.992, 17.644], [-13.872, 2.807, 19.237], [-13.872, 2.814, 16.093], [-10.688, 0.983, 17.632], [-10.697, 2.806, 19.21], [-10.766, 2.804, 16.065], [-12.294, 3.723, 17.673], [-12.277, 5.57, 19.209], [-12.274, 5.543, 16.103], [-7.527, 0.978, 17.672], [-7.543, 2.825, 19.209], [-7.547, 2.799, 16.103], [-9.133, 3.729, 17.632], [-9.124, 5.551, 19.21], [-9.056, 5.548, 16.065], [0.059, 0.013, 13.836], [-3.838, 0.012, 13.898], [-0.121, 2.758, 13.902], [-4.017, 2.757, 13.837], [-5.942, 1.356, 12.543], [-1.978, 4.124, 12.509], [-5.941, -1.336, 12.552], [-1.981, 1.38, 12.509], [-3.962, 0.0, 11.156], [-7.924, 0.0, 11.156], [-3.962, 2.745, 11.156], [-7.924, 2.745, 11.156], [-1.981, 4.117, 9.691], [-5.943, -1.372, 9.691], [-1.981, 1.372, 9.691], [-5.943, 1.372, 9.691], [0.0, 2.745, 8.197], [-3.962, 2.745, 8.197], [0.0, 0.0, 8.197], [-3.962, 0.0, 8.197], [-5.943, -1.372, 7.0], [-1.981, 1.372, 7.0], [-5.943, 1.372, 7.0], [-1.981, 4.117, 7.0]]}, "structure_after_dft": {"cell_A": [[0.0, 5.49, 0.0], [-7.924, -2.745, 0.0], [0.0, 0.0, 26.237]], "symbols": ["W", "S", "S", "W", "S", "S", "W", "S", "S", "W", "S", "S", "W", "S", "S", "Pt", "Pt", "Pt", "Pt", "Pt", "Pt", "Pt", "Pt", "Pt", "Pt", "Pt", "Pt", "Pt", "Pt", "Pt", "Pt", "Pt", "Pt", "Pt", "Pt", "Pt", "Pt", "Pt", "Pt"], "positions_A": [[-13.866, 0.992, 17.586], [-13.867, 2.799, 19.183], [-13.867, 2.81, 16.036], [-10.675, 0.981, 17.584], [-10.699, 2.801, 19.156], [-10.769, 2.795, 15.998], [-12.292, 3.715, 17.616], [-12.272, 5.57, 19.147], [-12.256, 5.541, 16.039], [-7.517, 0.97, 17.617], [-7.538, 2.825, 19.146], [-7.553, 2.796, 16.04], [-9.135, 3.728, 17.584], [-9.11, 5.546, 19.157], [-9.041, 5.539, 15.998], [0.051, -0.001, 13.818], [-3.874, -0.001, 13.879], [-0.086, 2.748, 13.88], [-4.017, 2.74, 13.818], [-5.946, 1.347, 12.538], [-1.975, 4.124, 12.518], [-5.941, -1.342, 12.547], [-1.986, 1.38, 12.518], [-3.962, 0.0, 11.135], [-7.924, 0.0, 11.135], [-3.962, 2.745, 11.135], [-7.924, 2.745, 11.135], [-1.981, 4.117, 9.752], [-5.943, -1.372, 9.752], [-1.981, 1.372, 9.752], [-5.943, 1.372, 9.752], [0.0, 2.745, 8.249], [-3.962, 2.745, 8.249], [0.0, 0.0, 8.249], [-3.962, 0.0, 8.249], [-5.943, -1.372, 7.091], [-1.981, 1.372, 7.091], [-5.943, 1.372, 7.091], [-1.981, 4.117, 7.091]]}}, {"contact_thickness": "7 planes", "contact_strains": [0.0094, -0.011], "area_A2": 43.5, "weight": 0.5, "values": {"electron_barrier_eV": 1.008, "hole_barrier_eV": 1.058, "work_function_of_slab_underside_eV": 5.331, "vacuum_level_change_on_adding_sheet_eV": -0.528, "rigid_work_of_separation_J_per_m2": 1.568, "spacing_between_outer_planes_A": 2.211}, "largest_force_eV_per_A": 0.018, "structure_from_learned_potential": {"cell_A": [[0.0, 5.49, 0.0], [-7.924, -2.745, 0.0], [0.0, 0.0, 27.641]], "symbols": ["W", "S", "S", "W", "S", "S", "W", "S", "S", "W", "S", "S", "W", "S", "S", "Pt", "Pt", "Pt", "Pt", "Pt", "Pt", "Pt", "Pt", "Pt", "Pt", "Pt", "Pt", "Pt", "Pt", "Pt", "Pt", "Pt", "Pt", "Pt", "Pt", "Pt", "Pt", "Pt", "Pt", "Pt", "Pt", "Pt", "Pt"], "positions_A": [[-8.33, 3.726, 19.077], [-8.315, 5.572, 20.615], [-8.31, 5.546, 17.507], [-5.17, 3.731, 19.038], [-5.16, 5.553, 20.616], [-5.095, 5.55, 17.471], [-6.725, 6.475, 19.038], [-6.734, 8.298, 20.616], [-6.8, 8.296, 17.471], [-1.985, 3.738, 19.048], [-1.985, 5.554, 20.641], [-1.984, 5.56, 17.498], [-3.565, 6.47, 19.077], [-3.579, 8.317, 20.614], [-3.584, 8.291, 17.508], [0.099, 0.011, 15.289], [-4.056, 0.013, 15.292], [-0.042, 2.757, 15.23], [-3.913, 2.757, 15.228], [-5.939, 1.38, 13.95], [-1.978, 4.154, 13.989], [-5.942, -1.364, 13.95], [-1.978, 1.355, 13.981], [-3.962, 0.0, 12.538], [-7.924, 0.0, 12.538], [-3.962, 2.745, 12.538], [-7.924, 2.745, 12.538], [-1.981, 4.117, 11.108], [-5.943, -1.372, 11.108], [-1.981, 1.372, 11.108], [-5.943, 1.372, 11.108], [0.0, 2.745, 9.712], [-3.962, 2.745, 9.712], [0.0, 0.0, 9.712], [-3.962, 0.0, 9.712], [-5.943, -1.372, 8.184], [-1.981, 1.372, 8.184], [-5.943, 1.372, 8.184], [-1.981, 4.117, 8.184], [-3.962, 2.745, 7.0], [-7.924, -2.745, 7.0], [-3.962, 0.0, 7.0], [-7.924, 0.0, 7.0]]}, "structure_after_dft": {"cell_A": [[0.0, 5.49, 0.0], [-7.924, -2.745, 0.0], [0.0, 0.0, 27.641]], "symbols": ["W", "S", "S", "W", "S", "S", "W", "S", "S", "W", "S", "S", "W", "S", "S", "Pt", "Pt", "Pt", "Pt", "Pt", "Pt", "Pt", "Pt", "Pt", "Pt", "Pt", "Pt", "Pt", "Pt", "Pt", "Pt", "Pt", "Pt", "Pt", "Pt", "Pt", "Pt", "Pt", "Pt", "Pt", "Pt", "Pt", "Pt"], "positions_A": [[-8.33, 3.717, 19.032], [-8.312, 5.568, 20.565], [-8.296, 5.54, 17.452], [-5.172, 3.726, 19.001], [-5.149, 5.546, 20.574], [-5.088, 5.54, 17.42], [-6.715, 6.47, 19.002], [-6.738, 8.291, 20.574], [-6.8, 8.285, 17.42], [-1.981, 3.735, 19.002], [-1.982, 5.543, 20.596], [-1.981, 5.555, 17.45], [-3.557, 6.461, 19.032], [-3.575, 8.313, 20.564], [-3.59, 8.285, 17.452], [0.082, 0.008, 15.253], [-4.042, 0.011, 15.254], [-0.051, 2.749, 15.202], [-3.912, 2.753, 15.202], [-5.937, 1.384, 13.934], [-1.978, 4.154, 13.964], [-5.948, -1.361, 13.937], [-1.983, 1.348, 13.957], [-3.962, 0.0, 12.524], [-7.924, 0.0, 12.524], [-3.962, 2.745, 12.524], [-7.924, 2.745, 12.524], [-1.981, 4.117, 11.118], [-5.943, -1.372, 11.118], [-1.981, 1.372, 11.118], [-5.943, 1.372, 11.118], [0.0, 2.745, 9.761], [-3.962, 2.745, 9.761], [0.0, 0.0, 9.761], [-3.962, 0.0, 9.761], [-5.943, -1.372, 8.245], [-1.981, 1.372, 8.245], [-5.943, 1.372, 8.245], [-1.981, 4.117, 8.245], [-3.962, 2.745, 7.072], [-7.924, -2.745, 7.072], [-3.962, 0.0, 7.072], [-7.924, 0.0, 7.072]]}}], "notes_on_the_results": {"notes": ["the sheet is chemically bound, by over 1 J/m², so mixed states may lie in its gap, and the barriers only say where the free sheet's edges would lie"]}, "run_times": ["starting structure from the learned potential PET-MAD, 2 runs (39 to 43 atoms): 34 to 52 s each on 16 vCPUs (AMD EPYC).", "r²SCAN+rVV10 relaxation in our DFT code, 2 runs (39 to 43 atoms): 100 to 128 s each on 16 vCPUs (AMD EPYC).", "r²SCAN+rVV10 single point in our DFT code, 2 runs (39 to 43 atoms): 141 to 276 s each on 16 vCPUs (Intel Xeon).", "r²SCAN+rVV10 single points on the whole and its two parts in our DFT code (39 atoms): 88 s on 16 vCPUs (Intel Xeon).", "r²SCAN+rVV10 single points on the whole and its two parts in our DFT code (43 atoms): 93 s on 16 vCPUs (AMD EPYC).", "single point in r²SCAN+rVV10, in our DFT code, 2 runs (24 to 28 atoms): 73 to 169 s each on 8 vCPUs (AMD EPYC, Intel Xeon)."]}